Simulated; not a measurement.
{"formula": "Y2CuAu4Ga3", "space_group": "P-4m2", "property": "orbital make-up of the electronic states", "method": {"name": "r²SCAN, with Löwdin's projections of the states", "program": "our DFT code", "known_error": "In our tests on 61 crystals, our DFT code and VASP agreed within 0.05 eV on a centre and 1 point on a share nine times in ten, but another choice of orbitals often changes a share by 10 to 60% of itself, and typically moves a centre by 0.1 eV, or by 0.3 for an early metal's d and 0.7 for a metal's p."}, "notes": ["Our DFT code projects the states on free atoms' orbitals, made orthogonal by Löwdin's method, and our own script averages over energy, so counts and shares are approximate.", "A shell's centre is the mean energy of the middle 80% of its filled states, over all its element's atoms, and its marks are the means around their 10% and 90% points. Its count includes its share of the bonds, so a formally empty shell has one too.", "Energies are from the Fermi level, and states are counted down to −12 eV, or −17 for Y 4d, Ga 4s and Ga 4p. A shell may have gaps between its marks, so its centre is a mean and needn't be a level. Weight in a distant band can pull a mark far out, and the centre too.", "Densities of states are of both spins, and are converged to about 5%, except beside narrow peaks and in dips. Those at the Fermi level are averaged over about 0.1 eV, so beside a steep edge they take in its tail.", "The rest of the states lies in shells that aren't named, such as most elements' outer s, or in no orbital, as between the atoms. Most metals' empty p shells aren't projected on, so their neighbours' counts and shares take in part of that weight.", "The d shell of Y is wide enough to take in part of the neighbours' states, so its weight in the filled states and at the Fermi level can be too high.", "These states are calculated without spin–orbit coupling, which would split Au 5d."], "values": {"filled_shells": {"Y 4d": {"electrons_per_atom": 2.0, "centre_eV": -2.42, "lower_mark_eV": -6.9, "upper_mark_eV": -0.2}, "Cu 3d": {"electrons_per_atom": 9.7, "centre_eV": -2.54, "lower_mark_eV": -4.2, "upper_mark_eV": -1.9}, "Au 5d": {"electrons_per_atom": 9.5, "centre_eV": -5.28, "lower_mark_eV": -6.4, "upper_mark_eV": -3.6}, "Ga 4s": {"electrons_per_atom": 1.3, "centre_eV": -6.94, "lower_mark_eV": -9.3, "upper_mark_eV": -1.7}, "Ga 4p": {"electrons_per_atom": 2.6, "centre_eV": -3.28, "lower_mark_eV": -6.6, "upper_mark_eV": -0.4}}, "states_at_the_fermi_level_per_eV_per_atom": 0.5, "mean_states_per_eV_per_atom_in_ranges_from_the_fermi_level": {"−1.5 to 0 eV": 0.48, "−0.3 to 0 eV": 0.56, "0 to 0.3 eV": 0.46, "0 to 1.5 eV": 0.38}, "shares_at_the_fermi_level_percent": {"Y 4d": 39, "Ga 4p": 32, "Au 5d": 9, "Cu 3d": 3, "Ga 4s": 2, "the rest": 14}, "states_at_the_fermi_level_per_eV_per_atom_of_its_element": {"Y 4d": 0.97, "Cu 3d": 0.15, "Au 5d": 0.11, "Ga 4s": 0.041, "Ga 4p": 0.54}}, "structure": {"cell": {"a": 4.282, "c": 10.529}, "sites": [["Y", "2g", 0, 0.5, 0.2438], ["Cu", "1a", 0, 0, 0], ["Au", "1c", 0.5, 0.5, 0.5], ["Au", "1d", 0, 0, 0.5], ["Au", "2g", 0, 0.5, 0.868], ["Ga", "1b", 0.5, 0.5, 0], ["Ga", "2g", 0, 0.5, 0.6358]], "relaxed_in": "r²SCAN", "starting_structure": "a calculated one from the Alexandria database"}, "ground_state": {"method": "r²SCAN", "program": "our DFT code", "energy_above_hull_meV_per_atom": 54, "magnetic_order": "none"}, "notes_on_the_results": {"notes": ["Within 1.5 eV of the Fermi level the density of states, per eV and atom and averaged over about 0.1 eV, is highest (0.57) at −0.15 eV. Within 1.5 eV of the Fermi level it is lowest (0.30) at the upper end of that range."]}, "run_times": {"this_property": ["Our DFT code, r²SCAN single point with density of states (10 atoms, 256 k-points, 1,575-point k-mesh for the density of states): 44 s on 16 vCPUs (Intel Xeon)."]}}